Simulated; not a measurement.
{"formula": "W3NiB3", "space_group": "Cmcm", "property": "Seebeck coefficient against doping and temperature", "of": {"carriers": "electrons"}, "method": {"name": "Boltzmann equation at a constant relaxation time, on r²SCAN's bands with spin–orbit coupling", "program": "The DFT code and BoltzTraP2 26.3.1", "known_error": "In our tests on six undoped semimetals at 300 K, it had the wrong sign in four, and missed the measured coefficients by 9 to 177 μV/K. In later tests with the DFT code on ScAs and WSi₂, whose bands overlap by over 1 eV, it had the right signs, and missed their small coefficients by up to 7 μV/K. Our only test on a doped crystal whose bands overlap by over 0.1 eV in r²SCAN was Cu₃SbSe₄, which is really a semiconductor, and there it missed measured coefficients by up to 340 μV/K."}, "notes": ["Each mass is that of one parabolic band with as many electrons and the same conductivity or Seebeck coefficient. Those are of the electrons alone, and count the undoped crystal's own among them.", "The values without an axis are for grains of all orientations side by side.", "While one sign of carrier conducts, the coefficient depends on how the relaxation time changes with energy, and not on its length. The second set of values has scattering in proportion to the density of states, which in doped crystals missed measurements by more, nearly always falling short, and sometimes had the wrong sign. Among undoped semimetals it had the measured sign in CoSi, NbP, NbAs, TaAs and ScAs, but on r²SCAN's bands not in Fe₂VAl.", "Doping only moves the Fermi level in the static crystal's bands, which is crude at 10²¹ per cm³. Phonon drag and polarons are left out, and whether the crystal can be so doped or so heated isn't calculated."], "caution": "Some of these results are doubtful; see the notes after them.", "structure": {"cell": {"a": 3.19, "b": 8.398, "c": 10.731}, "sites": [["W", "4c", 0, 0.0019, 0.25], ["W", "8f", 0, 0.2881, 0.1082], ["Ni", "4a", 0, 0, 0], ["B", "4c", 0, 0.7086, 0.25], ["B", "8f", 0, 0.4122, 0.6038]], "relaxed_in": "r²SCAN", "starting_structure": "a calculated one from the Materials Project"}, "values": {"seebeck_coefficient_microvolt_per_K": null}, "ground_state": {"method": "r²SCAN", "program": "dft", "energy_above_hull_meV_per_atom": 0, "magnetic_order": "none"}, "notes_on_the_results": {"notes": ["The interpolation misses further points by about 21 meV, which is more than our check allows. So the figures are only a guide, and aren't counted as this crystal's values.", "The undoped crystal's own electrons and holes change the coefficient by 10 μV/K or more up to 10²¹ per cm³ at 300 K, up to 10²¹ at 600 K and up to 10²¹ at 900 K, and the second set's often at heavier doping and lower temperature too. Those values hang on the overlap, and on giving electrons and holes the same relaxation time. r²SCAN can close a real gap.", "The bands have an overlap of 1.31 eV, against an overlap of 1.34 eV without spin–orbit coupling. A narrow gap or an overlap can change much with the method, and these results with it.", "Within 0.3 eV of their bottom, the conduction bands have minima at a point near k = (0.1, 0.72, 0) (4 valleys), at a point near k = (0.17, 0.58, 0.5) (4 valleys), at a point near k = (0.12, 1, 0) (2 valleys, 0.03 eV higher), at a point near k = (0.37, 1, 0.5) (2 valleys, 0.07 eV higher) and further off at other points. Here k is in the reciprocal axes of the conventional cell. Valleys with a barrier of under 15 meV between them count as one.", "BoltzTraP2 interpolated the bands from 827 k-points that symmetry leaves distinct, and misses further points in and around the overlap by about 21 meV.", "If the real crystal has a gap, even HSE06 may leave it too narrow or closed, since the structure was relaxed without one, which can move the bonds that set it.", "The undoped values hang on the overlap, and the coefficient above all on the assumption that electrons and holes have the same relaxation time.", "The highest power factor is sought among the dopings of 10¹⁷ to 10²¹ per cm³ that give the coefficient the carriers' own sign, and leave the Fermi level within 0.5 eV of the overlap. At 300, 600 and 900 K it is still rising at one of those limits. At 300, 600 and 900 K its coefficient is under 100 μV/K in size, so the carriers' own conduction of heat would leave a poor thermoelectric."]}, "run_times": {"this_property": ["r²SCAN+SOC single point with band energies, 7 runs (14 atoms, 450 k-points): from 35 s (bands at 60 k-points) to 54 s (bands at 140 k-points) on 16 vCPUs (AMD EPYC), summing to 5.3 min.", "BoltzTraP2, band interpolation and Boltzmann transport (14 atoms, 16 bands, 827 irreducible k-points): 41 s on 4 vCPUs (Intel Xeon).", "BoltzTraP2, band interpolation and search for valleys (14 atoms, 16 bands, 827 irreducible k-points): 30 s on 4 vCPUs (Intel Xeon).", "Together these used 90 vCPU-minutes."]}}